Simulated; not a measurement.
{"formula": "CrMn2Rh", "space_group": "P4/mmm", "property": "magnetocrystalline anisotropy and orbital moments", "method": {"name": "r²SCAN with spin–orbit coupling, in the projected form, by second variation, summed by tetrahedra", "program": "dft", "known_error": "On 20 ferromagnetic metals in our tests, given their measured structures and orders, it had the measured easy direction for 16 and the anisotropy constant within a factor of two for 10, but another order can reverse its sign. r²SCAN has no unique form for spins that can tilt. On 60 random magnets with small cells, in the DFT code but with smearing, older PAW data and coarser k-meshes, the spin–orbit part in its multicollinear form, which we trust less, differed from the projected form's by a median of 21%, and had the other sign for 6. In the projected form, second variation came within 10% of self-consistent runs for 56 of the 58 of those that had both."}, "notes": ["In the calculated order, spins are opposed in all of the Cr–Mn pairs at 2.62 Å and in none of the Mn–Mn pairs at 2.94 Å. The real crystal's pattern can be another.", "The anisotropy is for 0 K, and includes the dipolar energy. We haven't tested the orbital moments against measurements.", "The remaining notes are on the crystal's structure and ground state.", "r²SCAN puts the magnetic metals Cr, Fe and Co too low in energy beside many of their compounds, so one that has been made can seem unstable, most of all where that element is among its competing phases.", "r²SCAN can give a metal moments that are too large, or that the real one lacks, and can choose the wrong order.", "r²SCAN's large moments on Mn made several metals' volumes over 5% too large in our tests."], "structure": {"cell": {"a": 3.07, "c": 5.904}, "sites": [["Cr", "1a", 0, 0, 0], ["Mn", "2h", 0.5, 0.5, 0.2486], ["Rh", "1b", 0, 0, 0.5]], "relaxed_in": "r²SCAN", "starting_structure": "a calculated one from the Alexandria database"}, "values": {"anisotropy_constant_MJ_per_m3": -0.87, "anisotropy_energy_meV_per_magnetic_atom": -0.1, "easy_plane_at_right_angles_to": "c", "direction_is_clear_of_the_k_point_error": true, "field_that_turns_it_out_of_the_plane_T": 2.1, "spin_magnetisation_T": 1.05, "orbital_moments_μB": {"spins along c": {"Cr": -0.02, "Mn": 0.011, "Rh": 0.026}, "spins along a": {"Cr": -0.009, "Mn": 0.011, "Rh": 0.03}}}, "ground_state": {"method": "r²SCAN", "program": "dft", "energy_above_hull_meV_per_atom": 47, "magnetic_order": "ferrimagnetic"}, "notes_on_the_results": {"notes": ["Spin–orbit coupling is added to the collinear state by second variation. In r²SCAN the spin moments within atomic spheres are Cr −2.91, Mn 3.73, Rh 0.66 μB. The magnetic atoms are taken to be those of Cr and Mn.", "The spins lie in the plane at right angles to c. Along c they cost 0.101 meV per magnetic atom more, so K = −0.87 MJ/m³, to within about 0.02 from the k-points and how they are summed.", "In meV per magnetic atom, the energy along a less that along c is made of −0.086 from spin–orbit coupling in second variation with smearing, −0.004 from removing the smearing and −0.011 from the dipolar fields between the atoms (without a sample's shape). Half the change in each element's spin–orbit energy is Cr −0.035, Mn +0.026, Rh −0.077. That splits what two elements cause together equally between them, and would add up to the first part if second order were exact.", "Orbital moments are means over a site's atoms, projected on orthogonalised (Löwdin) atomic orbitals, in second variation, and positive where parallel to the atom's spin.", "As a magnet it has no easy axis, and so no magnetic hardness.", "The dipolar part is summed over the spin density of the run without spin–orbit coupling. It leaves out each atom's field on itself, taking an atom to be all the points that lie nearest to it. With touching spheres as the atoms, it would be −0.009 meV per magnetic atom, in place of −0.011.", "In its projected form, r²SCAN sees the spin density only along the direction that is being tested, so a tilt of the spins away from that direction has no exchange field.", "The finest k-mesh has 6,912 points. The directions' energies are summed on it by tetrahedra, which have no smearing but converge more slowly with the k-mesh. The density, the spin and orbital moments and the elements' shares have a Gaussian smearing of 0.1 eV. The PAW data and the cutoff, of 528 eV, are the defaults of the DFT code.", "The remaining notes are on the crystal's structure and ground state.", "The crystal lies 47 meV per atom above another structure of this formula, one built by analogy with a form of CrMn₂Co, in space group Fm-3m."]}, "run_times": {"this_property": ["r²SCAN single point (4 atoms, 864 k-points, spin-polarised): 14 s on 4 vCPUs (Intel Xeon).", "NumPy and SciPy, dipolar sum over the spin density: 2 s on 4 vCPUs (Intel Xeon).", "r²SCAN single point with force-theorem magnetic anisotropy, continued from the converged state (4 atoms, 864 k-points, 6,912-point k-mesh for the non-self-consistent bands, spin-polarised): 98 s on 4 vCPUs (Intel Xeon).", "Together these used 7.6 vCPU-minutes."]}}